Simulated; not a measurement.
{"formula": "Sr2CdBiSb", "space_group": "Cmc2_1", "property": "effective masses", "method": {"name": "r²SCAN+rVV10 without spin–orbit coupling or phonons, as the bare bands' conductivity masses, averaged over each edge's carriers at 300 K", "program": "The DFT code and BoltzTraP2 26.3.1", "known_error": "In our tests on two lead chalcogenides, of whose gaps spin–orbit coupling takes much, masses without it were about four times the measured ones or more."}, "notes": ["A carrier's mass is the harmonic mean over directions.", "The distance to the next band is the least at one k-point, among the states within 0.1 eV of the edge.", "A density-of-states mass gives the effective density of states at 300 K, and can lie under the conductivity mass where a band isn't parabolic.", "The remaining notes are on the crystal's structure and ground state.", "The ground state's two gaps alone don't show whether spin–orbit coupling has inverted the bands.", "Without spin–orbit coupling, the gap in r²SCAN+rVV10 of a compound of Pb, Bi or Po can be far wider than the real one, as it is in PbTe and Bi₂Te₃.", "With spin–orbit coupling a gap in r²SCAN+rVV10 is usually too narrow, unless the bands are inverted, so it needn't be nearer the real one than the gap without."], "caution": "Some of these results are doubtful; see the notes after them.", "structure": {"cell": {"a": 4.819, "b": 18.21, "c": 7.729}, "sites": [["Sr", "4a", 0, 0.0232, 0], ["Sr", "4a", 0, 0.1988, 0.3156], ["Cd", "4a", 0, 0.4064, 0.1618], ["Bi", "4a", 0, 0.1745, 0.7649], ["Sb", "4a", 0, 0.4343, 0.7841]], "relaxed_in": "r²SCAN+rVV10", "starting_structure": "a calculated one from the Open Quantum Materials Database"}, "values": {"electron_mass_mₑ": 0.11, "electron_masses_by_direction_mₑ": {"along c": 0.096, "along b": 0.097, "along a": 0.13}, "electron_density_of_states_mass_mₑ": 0.093, "effective_density_of_conduction_states_at_300_K_per_cm3": 7.1e+17, "conduction_bottom_at": "Γ", "distance_to_the_next_conduction_band_eV": 0.52, "hole_mass_mₑ": 0.36, "hole_masses_by_direction_mₑ": {"along c": 0.2, "along a": 0.58, "along b": 0.66}, "hole_density_of_states_mass_mₑ": 0.44, "effective_density_of_valence_states_at_300_K_per_cm3": 7.3e+18, "valence_top_at": "Γ", "distance_to_the_next_valence_band_eV": 0.01}, "ground_state": {"method": "r²SCAN+rVV10", "program": "dft", "energy_above_hull_meV_per_atom": 0, "magnetic_order": "none"}, "notes_on_the_results": {"notes": ["Spin–orbit coupling, which is left out, takes much of HSE06's gap, so the real masses may be far from these, and even several times lighter.", "Spin–orbit coupling may invert these bands, which would make these masses false."]}, "run_times": {"this_property": ["r²SCAN+rVV10 single point with band energies, 6 runs (10 atoms, 80 k-points): from 6 s (bands at 40 k-points) to 53 s (bands at 320 k-points) on 16 vCPUs, summing to 2.8 min.", "r²SCAN+rVV10 single point with band energies (10 atoms, 80 k-points, bands at 1 k-point): 28 s on 4 vCPUs (Intel Xeon).", "BoltzTraP2, band interpolation and Boltzmann transport (10 atoms, 5 bands, 357 irreducible k-points): 8 s on 4 vCPUs (AMD EPYC).", "Together these used 48 vCPU-minutes."]}}